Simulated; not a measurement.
{"formula": "SrMnBi2", "space_group": "I4/mmm", "property": "band gap", "method": {"name": "HSE06, without phonons or spin–orbit coupling", "program": "dft", "known_error": "In our tests HSE06 closed several narrow gaps, of up to 0.3 eV, and an optical one of 0.75 eV. A zero can also be false where the real crystal has a lower symmetry."}, "notes": ["The run keeps the crystal's symmetry, so it could miss a gap that needs orbitals or charges to order.", "The remaining notes are on the crystal's structure and ground state.", "A real form can lie above another if it is made at high pressure or temperature. DFT can also misrank two forms, as r²SCAN puts rutile above anatase, and hcp Co above bcc.", "r²SCAN+rVV10 can give a metal moments that are too large, or that the real one lacks, and can choose the wrong order."], "caution": "The crystal's structure or ground state is in some doubt; see the notes after the results.", "structure": {"cell": {"a": 4.54, "c": 23.213}, "sites": [["Sr", "4e", 0, 0, 0.1147], ["Mn", "4d", 0, 0.5, 0.25], ["Bi", "4c", 0, 0.5, 0], ["Bi", "4e", 0, 0, 0.3243]], "relaxed_in": "r²SCAN+rVV10", "starting_structure": "a measured one from the Crystallography Open Database"}, "values": {"band_gap_eV": 0.0}, "ground_state": {"method": "r²SCAN+rVV10", "program": "dft", "energy_above_hull_meV_per_atom": 12, "band_gap_eV": 0.0, "band_gap_with_spin_orbit_eV": 0.0, "magnetic_order": "antiferromagnetic"}, "notes_on_the_results": {"notes": ["The valence and conduction bands overlap, by at least 0.22 eV.", "The remaining notes are on the crystal's structure and ground state.", "The crystal lies 12 meV per atom above another structure of this formula, one from the Materials Project in space group I4/mmm too but with its atoms arranged differently."]}, "run_times": {"this_property": ["HSE06 single point with band energies (8 atoms, 72 k-points, bands at 9 k-points, spin-polarised): 1.9 min on 16 vCPUs (AMD EPYC).", "HSE06 single point (8 atoms, 72 k-points, spin-polarised): 77 s on 16 vCPUs (AMD EPYC).", "Together these used 50 vCPU-minutes."]}}